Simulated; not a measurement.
{"material": "amorphous Zn₅₄Sn₄₆ oxide", "family": "amorphous oxide semiconductors", "design": {"base": "Zn", "second": "Sn", "second_percent": 46, "third": null, "third_percent": 0, "fourth": null, "fourth_percent": 0}, "nominal_atomic_percent": {"O": 59.35, "Sn": 18.7, "Zn": 21.95}, "method": "One cell of this glass, which learned potentials quenched from the melt and DFT then relaxed. One cell's values scatter about the glass's. Springs kept the hot anions from pairing. So fast a quench leaves more disorder than a real glass has, and the composition may really crystallise or unmix. VASP then calculated the cells in r²SCAN+rVV10 at one k-point, without spin. A cell counts as relaxed if no force is over 0.15 eV/Å. A learned potential proposes how the ions follow a strain or a field, and directions in which it slides are pinned. That can leave one cell's modulus a fifth too high. The moduli are Voigt's averages, an upper bound. Neighbours are counted within 1.32 times the cation's usual distance to its three nearest anions, and their means are over the cations. The mean bond length averages each kind of bond's median. The formation energy is from the elements' crystals and molecules, whose runs had their own cutoff and k-meshes, with no correction. The electrons' responses are plain r²SCAN's. ε∞ is from our DFT code, by perturbation theory on a 3×3×3 mesh, with the cells as VASP had relaxed them. The ions' part of κ is VASP's, with Born charges from a finite field at one k-point. The spectrum is VASP's, of independent electrons on a 3×3×3 mesh, with the empty bands raised by HSE06's shift. Tauc's line is fitted where α is 30,000 to 200,000 per cm, and no gap is given where it ends well below the cells' lowest transitions. The index is at 633 nm, from our DFT code's ε∞, with that spectrum's dispersion.", "check_against_measurements": {"summary": "Against measurements on dense films and bulk glasses of oxides and oxynitrides, this method's mean error, and its root-mean-square error in a change, were: density 1% low and 5% (45 cases); Young's modulus 18% low and 21% (29 cases); index 1% high and 3% (34 cases); dielectric constant κ 3% low and 37% (76 cases); Tauc gap 13% low and 23% (31 cases, and 1 with no value). Over amorphous materials of all sorts, they were 1% high and 2% for 50 bond lengths, and 1% high and 13% for 53 coordination numbers. No formation energy or thermal conductivity was compared. Those cases had ε∞ from VASP's finite field at one k-point, so the index and κ with our DFT code's ε∞ haven't been compared with measurements.", "properties": {"density": {"bar": "met", "least_change_taken_as_resolved": "12%"}, "Young's modulus": {"bar": "missed, with an error in a change of 21% (23% among films), against a bar of 11% and 64% for predicting no change", "least_change_taken_as_resolved": "26%"}, "refractive index": {"bar": "missed, with an error in a change of 4.1% among films, against a bar of 3.5% and 19% for predicting no change", "least_change_taken_as_resolved": "7%"}, "dielectric constant κ": {"bar": "missed, with an error in a change of 37% (45% among films), against a bar of 15% and 90% for predicting no change", "least_change_taken_as_resolved": "57%"}, "mean bond length": {"bar": "missed, with an error in a change of 2.7% among films, against a bar of 2% and 22% for predicting no change", "least_change_taken_as_resolved": "4%"}, "mean coordination number": {"bar": "missed, with an error in a change of 13% (15% among films), against a bar of 10% and 69% for predicting no change", "least_change_taken_as_resolved": "17%"}}}, "atoms_in_the_cell": {"O": 58, "Sn": 18, "Zn": 22}, "density_g_per_cm3": 6.133, "youngs_modulus_gpa": 106.901, "mean_coordination": 5.175, "mean_bond_length_angstrom": 2.047, "formation_energy_ev_per_atom": -1.676, "static_dielectric_constant": 13.762, "refractive_index": 2.107, "bulk_modulus_gpa": 108.0, "shear_modulus_gpa": 40.037, "electronic_dielectric_constant": 4.211, "hse06_gap_between_levels_at_gamma_ev": 2.24, "failures": [], "structure_from_the_learned_potential": {"cubic_cell_side_angstrom": 10.721, "positions_angstrom": {"O": [[6.008, 6.808, 2.053], [4.009, 7.651, 7.644], [1.675, 5.5, 7.91], [7.09, 2.923, 5.763], [9.213, 7.078, 4.218], [6.613, 3.778, 2.713], [2.709, 8.996, 2.127], [0.302, 0.409, 10.365], [6.758, 5.145, 7.362], [0.697, 6.096, 2.126], [1.621, 3.317, 3.362], [10.497, 8.704, 1.683], [5.931, 10.677, 9.14], [8.742, 5.526, 1.644], [4.21, 2.543, 6.678], [1.458, 0.542, 1.96], [9.843, 3.506, 7.564], [1.664, 3.191, 6.164], [4.049, 1.321, 3.389], [8.276, 10.432, 10.598], [8.704, 0.79, 8.159], [9.464, 4.178, 4.635], [10.289, 5.68, 9.968], [6.667, 7.972, 6.08], [8.197, 7.843, 0.31], [1.416, 2.771, 8.869], [9.146, 2.747, 2.242], [0.725, 8.796, 4.281], [2.719, 9.692, 9.996], [8.366, 8.838, 8.252], [6.359, 7.173, 9.139], [5.523, 9.384, 0.933], [5.032, 9.267, 4.001], [10.086, 1.345, 4.195], [9.44, 9.551, 5.66], [0.858, 3.166, 0.787], [6.337, 2.469, 8.48], [7.723, 9.055, 3.235], [2.069, 0.618, 4.966], [3.271, 7.82, 5.083], [3.978, 5.155, 6.689], [0.97, 6.112, 5.271], [4.014, 4.481, 9.215], [9.498, 6.549, 7.124], [7.205, 1.201, 3.419], [0.519, 10.72, 7.592], [3.787, 1.672, 10.196], [6.37, 2.077, 0.636], [6.033, 5.82, 4.51], [3.94, 4.086, 1.449], [1.152, 8.085, 7.232], [3.822, 10.304, 7.114], [8.712, 2.958, 10.152], [4.328, 3.857, 4.317], [3.495, 6.503, 2.686], [0.152, 8.405, 9.882], [6.424, 4.68, 10.702], [6.254, 10.608, 6.162]], "Sn": [[8.399, 2.573, 4.184], [2.895, 2.428, 4.683], [5.031, 5.143, 2.842], [7.884, 3.786, 1.085], [9.983, 6.946, 0.739], [2.754, 3.785, 7.774], [7.619, 6.997, 7.555], [7.503, 1.354, 9.75], [10.44, 7.736, 5.722], [4.755, 8.791, 6.05], [2.542, 6.688, 6.521], [0.312, 2.086, 2.48], [4.897, 3.317, 10.553], [9.884, 10.058, 9.097], [1.264, 9.635, 0.674], [5.219, 1.003, 7.493], [5.624, 4.339, 5.81], [4.574, 8.226, 2.312]], "Zn": [[9.651, 9.015, 3.427], [9.907, 5.467, 3.318], [10.533, 3.772, 9.731], [0.331, 10.695, 5.382], [6.846, 6.515, 0.315], [2.765, 10.535, 3.367], [5.625, 2.004, 2.66], [6.909, 9.012, 9.661], [7.95, 3.488, 7.537], [8.032, 10.158, 6.772], [7.599, 9.415, 1.403], [7.28, 7.268, 4.136], [0.297, 6.778, 8.585], [4.402, 10.518, 10.483], [0.053, 4.447, 6.057], [1.835, 1.75, 10.479], [0.166, 1.891, 7.57], [4.86, 6.083, 8.475], [2.196, 9.661, 8.069], [1.969, 4.558, 1.783], [1.792, 7.365, 3.385], [6.61, 10.356, 4.176]]}}, "structure_relaxed_by_dft": {"cubic_cell_side_angstrom": 10.683, "positions_angstrom": {"O": [[5.995, 6.772, 2.057], [3.976, 7.641, 7.626], [1.645, 5.474, 7.878], [7.066, 2.892, 5.763], [9.187, 7.05, 4.188], [6.622, 3.761, 2.718], [2.69, 8.935, 2.106], [0.294, 0.416, 10.338], [6.734, 5.12, 7.346], [0.708, 6.093, 2.087], [1.623, 3.325, 3.352], [10.422, 8.701, 1.693], [5.923, 10.622, 9.111], [8.705, 5.528, 1.658], [4.195, 2.54, 6.659], [1.479, 0.548, 1.955], [9.817, 3.491, 7.552], [1.635, 3.158, 6.148], [4.046, 1.322, 3.355], [8.274, 10.413, 10.579], [8.644, 0.8, 8.117], [9.416, 4.169, 4.628], [10.189, 5.656, 9.924], [6.62, 7.945, 6.056], [8.162, 7.834, 0.305], [1.429, 2.75, 8.837], [9.124, 2.732, 2.231], [0.74, 8.781, 4.281], [2.698, 9.653, 9.974], [8.351, 8.804, 8.217], [6.331, 7.149, 9.105], [5.507, 9.333, 0.925], [4.95, 9.271, 3.972], [10.064, 1.331, 4.18], [9.383, 9.517, 5.622], [0.877, 3.167, 0.777], [6.258, 2.488, 8.512], [7.658, 9.02, 3.242], [2.094, 0.603, 4.956], [3.275, 7.766, 5.048], [3.953, 5.14, 6.657], [0.976, 6.088, 5.225], [3.978, 4.489, 9.194], [9.46, 6.506, 7.082], [7.195, 1.184, 3.389], [0.506, 10.674, 7.554], [3.796, 1.648, 10.081], [6.354, 2.057, 0.648], [6.012, 5.789, 4.504], [3.962, 4.036, 1.421], [1.132, 8.056, 7.203], [3.773, 10.279, 7.104], [8.69, 2.949, 10.112], [4.308, 3.842, 4.307], [3.477, 6.442, 2.657], [0.153, 8.368, 9.86], [6.419, 4.663, 10.651], [6.189, 10.58, 6.155]], "Sn": [[8.371, 2.554, 4.172], [2.887, 2.415, 4.663], [5.023, 5.099, 2.83], [7.878, 3.787, 1.082], [9.942, 6.934, 0.74], [2.745, 3.773, 7.745], [7.588, 6.973, 7.52], [7.48, 1.351, 9.726], [10.395, 7.709, 5.692], [4.722, 8.781, 6.031], [2.527, 6.665, 6.498], [0.328, 2.089, 2.463], [4.91, 3.291, 10.462], [9.846, 10.032, 9.057], [1.247, 9.603, 0.692], [5.162, 1.001, 7.513], [5.605, 4.311, 5.802], [4.554, 8.178, 2.302]], "Zn": [[9.596, 9.028, 3.438], [9.906, 5.441, 3.308], [10.503, 3.755, 9.667], [0.351, 10.642, 5.369], [6.825, 6.494, 0.313], [2.806, 10.472, 3.364], [5.614, 1.986, 2.608], [6.893, 8.97, 9.649], [7.93, 3.477, 7.529], [7.984, 10.139, 6.732], [7.589, 9.406, 1.416], [7.256, 7.222, 4.098], [0.275, 6.749, 8.558], [4.386, 10.458, 10.453], [0.035, 4.454, 6.052], [1.85, 1.737, 10.446], [0.227, 1.897, 7.489], [4.835, 6.07, 8.454], [2.178, 9.618, 8.057], [1.999, 4.559, 1.761], [1.79, 7.332, 3.388], [6.55, 10.334, 4.169]]}}, "run_times": ["r²SCAN response to a field in our DFT code, 4 runs (98 to 101 atoms): 26 to 32 s each on one H100."]}